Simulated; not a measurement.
{"formula": "Sc4Co5Al", "space_group": "P4/mmm", "property": "magnetic ground state among collinear orders", "method": {"name": "r²SCAN", "program": "dft", "known_error": "On metals of V to Ni other than oxides and halides in our tests, it told rightly whether a magnet has a net moment or is an antiferromagnet in 82 of 96, made strong magnets' net moments 14% too large on average, and gave moments to 13 of 22 that have no magnetic order. Its competing phases and elements may have used any of our builds. Put on one zero, their energies agreed within 0.13 meV per atom in nine of ten, but about one magnetic run in fifty ended in another state."}, "notes": ["The moments are spins alone, and a site's is that within a sphere whose radius is about 0.4 of its atom's shortest bond.", "A label such as Sc2 counts that element's sites, in the structure's order.", "r²SCAN puts the magnetic metals Cr, Fe and Co too low in energy beside many of their compounds, so one that has been made can seem unstable, most of all where that element is among its competing phases.", "Plain r²SCAN's moments in the antiferromagnetic metals that we tested were about right where the measured ones are large, but 1 to 2 μB too high where those are about 2 μB or less. Plain r²SCAN also gives moments, small or large, to many metals that have no magnetic order."], "caution": "Some of these results are doubtful; see the notes after them.", "structure": {"cell": {"a": 3.112, "c": 15.163}, "sites": [["Sc", "2g", 0, 0, 0.1029], ["Sc", "2g", 0, 0, 0.3085], ["Co", "1c", 0.5, 0.5, 0], ["Co", "2h", 0.5, 0.5, 0.2052], ["Co", "2h", 0.5, 0.5, 0.4141], ["Al", "1b", 0, 0, 0.5]], "relaxed_in": "r²SCAN", "starting_structure": "a calculated one from the Alexandria database"}, "values": {"magnetic_order": "antiferromagnetic", "kind_of_order_is_decided_in_this_method": true, "net_moment_μB_per_formula_unit": 0.0, "site_moments_μB": {"Sc2": [0.3, -0.3], "Co1": [1.12, -1.12], "Co2": [1.12, -1.12], "Co3": [1.11, -1.11]}, "list_of_orders": [{"order": "the ground state's order (spins opposed in all of the Co3–Co3 pairs at 2.60 Å, all of the Co1–Co2 pairs at 3.16 Å and none of the Co2–Co3 pairs at 3.20 Å)", "energy_meV_per_magnetic_atom": -42}, {"order": "spins opposed in all of the Co3–Co3 pairs at 2.60 Å, all of the Co1–Co2 pairs at 3.16 Å and half of the Co2–Co3 pairs at 3.20 Å", "energy_meV_per_magnetic_atom": -41}, {"order": "spins opposed in all of the Co3–Co3 pairs at 2.60 Å, all of the Co1–Co2 pairs at 3.16 Å and all of the Co2–Co3 pairs at 3.20 Å", "energy_meV_per_magnetic_atom": -38}, {"order": "parallel spins", "energy_meV_per_magnetic_atom": 0}]}, "ground_state": {"method": "r²SCAN", "program": "dft", "energy_above_hull_meV_per_atom": 36}, "notes_on_the_results": {"notes": ["By their coarse meshes of k-points, the list's energies can be several meV off.", "Spins are opposed in all of the Co3–Co3 pairs at 2.61 Å and in none of the Co1–Co1 pairs at 3.11 Å.", "This is the lowest state found from 31 collinear starts. The list's distances and energies, per Co, are from rougher runs with fewer k-points, on the structure relaxed from parallel spins. With the two compared states relaxed and with the full k-points, this state lies 44 meV per Co below parallel spins. The list leaves out further states, from −38 up."]}}